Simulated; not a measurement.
{"formula": "BaSr3O4", "space_group": "Pm-3m", "property": "orbital make-up of the electronic states", "method": {"name": "r²SCAN, with Löwdin's projections of the states", "program": "our DFT code", "known_error": "In our tests on 61 crystals, our DFT code and VASP agreed within 0.05 eV on a centre and 1 point on a share nine times in ten, but another choice of orbitals often changes a share by 10 to 60% of itself, and typically moves a centre by 0.1 eV, or by 0.3 for an early metal's d and 0.7 for a metal's p."}, "notes": ["Our DFT code projects the states on free atoms' orbitals, made orthogonal by Löwdin's method, and our own script averages over energy, so counts and shares are approximate.", "A shell's centre is the mean energy of the middle 80% of its filled states, over all its element's atoms, and its marks are the means around their 10% and 90% points. Its count includes its share of the bonds, so a formally empty shell has one too.", "What a shell has below the lowest energy that is counted, as in the 2s bands of N, O and F, is left out, so its count can be short.", "Energies are from the valence-band top, and states are counted down to −12 eV, or −17 for Ba 5p. A shell may have gaps between its marks, so its centre is a mean and needn't be a level. Weight in a distant band can pull a mark far out, and the centre too.", "The shares of the highest filled and the lowest empty state are means over any states that are degenerate with them. Those within 0.3 eV can differ, since a flatter band nearby can outweigh that state.", "The rest of the states lies in shells that aren't named, such as most elements' outer s, or in no orbital, as between the atoms. Most metals' empty p shells aren't projected on, so their neighbours' counts and shares take in part of that weight.", "The empty d shells of Ba and Sr are projected on for the shares, and not for the counts.", "The d shells of Ba and Sr are wide enough to take in part of the neighbours' states, so their weight in the filled states can be too high.", "These states are calculated without spin–orbit coupling, which would split Ba 5p.", "The remaining notes are on the crystal's structure and ground state.", "The gap in r²SCAN is typically 20 to 30% too narrow, by our tests."], "caution": "The crystal's structure or ground state is in some doubt; see the notes after the results.", "structure": {"cell": {"a": 5.272}, "sites": [["Ba", "1a", 0, 0, 0], ["Sr", "3c", 0, 0.5, 0.5], ["O", "1b", 0.5, 0.5, 0.5], ["O", "3d", 0.5, 0, 0]], "relaxed_in": "r²SCAN", "starting_structure": "a calculated one from the Materials Project"}, "values": {"filled_shells": {"Ba 5p": {"electrons_per_atom": 5.8, "centre_eV": -10.4, "lower_mark_eV": -10.8, "upper_mark_eV": -8.8}, "O 2p": {"electrons_per_atom": 5.4, "centre_eV": -1.3, "lower_mark_eV": -2.0, "upper_mark_eV": -0.6}}, "shares_within_0.3_eV_of_the_valence_band_top_percent": {"O 2p": 85, "Sr 4d": 4, "Ba 5d": 1, "the rest": 10}, "shares_within_0.3_eV_of_the_conduction_band_bottom_percent": {"Sr 4d": 71, "Ba 5d": 27, "O 2p": 1, "the rest": 1}, "shares_of_the_highest_filled_state_percent": {"O 2p": 90, "the rest": 10}, "shares_of_the_lowest_empty_state_percent": {"Sr 4d": 72, "Ba 5d": 28}}, "ground_state": {"method": "r²SCAN", "program": "our DFT code", "energy_above_hull_meV_per_atom": 43, "magnetic_order": "none"}, "notes_on_the_results": {"notes": ["The highest energy at which Ba 5p holds most of the states is −9.96 eV, and the next band begins 7.30 eV above that.", "The remaining notes are on the crystal's structure and ground state.", "Another structure of this formula, one from Alexandria in space group Cmmm, lies 17 meV per atom below the crystal."]}, "run_times": {"this_property": ["Our DFT code, r²SCAN single point with density of states, 2 runs (8 atoms, 5×5×5 k-mesh, 11×11×11 k-mesh for the density of states): 10 to 11 s each on 4 vCPUs (AMD EPYC).", "Of these, the runs added for the analysis of the shells (methods run: r²SCAN) used 40 vCPU-seconds.", "Of these, the runs added for the analysis of the band edges (methods run: r²SCAN) used 44 vCPU-seconds.", "A calculation may also rest on runs that weren't added for it."]}}